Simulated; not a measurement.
{"material": "amorphous SiO₂/largely crystalline HfO₂ with an oxide layer of 50% Mg and 50% Nb", "family": "dipole layers between amorphous silica and largely crystalline hafnia", "design": {"dopant": "Nb", "codopant": "Mg", "share": 50}, "added_cations_1e14_per_cm2": {"Mg": 3.63, "Nb": 3.63}, "method": "Learned potentials made this structure. NEP89 quenched the two films, and PET-MAD relaxed them, and then, with every mass set to 25 u, melted the middle of the stack at 5000 K, held it at 3200 K for 4.5 ps, cooled it to 1400 K in 9 ps and then to 100 K, and relaxed it. r²SCAN at 500 eV (PAW, Γ point, dipole correction) then relaxed it for up to 12 steps, towards 0.12 eV/Å. Atoms tagged 0 stayed where the potentials put them, and those tagged 2 moved as one body. The undoped stacks' and crystalline oxides' values were calculated beforehand in the DFT code, with the same PAW files. A threshold shift is the vacuum step of a blank, which is the same stack with a layer of HfO₂, less this stack's.", "check_against_measurements": "This method missed its check: for six elements, differences between mean shifts were 0.32 V off, where 0.25 was allowed and predicting no change gives 0.44. That supports a large change's direction, and not its size. The other quantities are unchecked. No measured shift was compared for Nb.", "limits": "There is no silicon channel, gate metal or fixed charge, and the layer was put at the interface by hand. The potentials have no explicit long-range electrostatics. PET-MAD's energies favour large dipoles more than r²SCAN's do, so it probably exaggerates differences between layers. The slab's free faces can set its gap. The melt's height is fixed by an assumed volume for each oxide, which the added thickness mostly repeats.", "note": "This is one small glass. Its step scatters from glass to glass by 0.6 to 1.2 V, depending on the layer, so only the mean of many is a prediction. A state's shares are as the DFT code divides it among the atoms, and another division would give other shares.", "zero_of_the_shifts": "The blank only adds HfO₂ to HfO₂, which should shift nothing, yet its vacuum step lies 0.26 ± 0.05 V from that of the stack with no layer, for an unknown cause. So the zero of these shifts is unsure by about that much, and those from the blank were mostly more negative than the measured ones. This layer's mean shift is negative from the blank and positive from the stack with no layer, so the calculation doesn't show which way it moves a threshold.", "threshold_shift_of_all_cells_V": {"mean": -0.062, "standard_error": 0.082, "cells": 128, "mean_from_the_stack_with_no_layer": 0.203}, "r2SCAN": {"vacuum_step_hafnia_less_silica_eV": -2.126, "slab_gap_eV": 3.437, "highest_filled_state_shares": {"Si": 0.04, "O": 0.94, "Hf": 0.0, "Mg": 0.01, "Nb": 0.01}, "lowest_empty_state_shares": {"Si": 0.01, "O": 0.31, "Hf": 0.05, "Mg": 0.0, "Nb": 0.63}, "threshold_shift_V": -0.276, "largest_force_left_eV_per_angstrom": 0.083, "dopants": {"Mg": {"effective_coordination_number": 4.3, "oxygen_bond_angstrom": 2.026, "share_of_its_oxygens_on_Si": 0.38, "share_of_its_oxygens_on_Hf": 0.56}, "Nb": {"effective_coordination_number": 4.65, "oxygen_bond_angstrom": 1.918, "share_of_its_oxygens_on_Si": 0.26, "share_of_its_oxygens_on_Hf": 0.63}}, "Si_O_Si_bridges": 41, "oxygens_on_one_Si": 14, "O_O_bonds": 0}, "structure_from_the_learned_potentials": {"cell_angstrom": [10.5, 10.5, 29.0], "elements": "Si O O O O O Si Si Si O O Si O O O O Si O Si O O Si Si O O O Si O O Si O O Si Si O Si O Si O O Si Si Si O O O O O Si O O O O O O O O O Si O O O Si O Si O Si O O O Si O Hf Hf Hf O O O O O O O O O O O O Hf Hf Hf O O Hf Hf Hf O Hf Hf O Hf Hf O O O O O Hf O O O Hf Hf O Hf O O O Hf O Hf O O O O O O O O Hf O O O O O O Hf Hf Hf O Hf O O O O O O Mg O O O Nb Nb O Nb Mg O O O O Mg Mg O O O O Nb", "tags": "1110001011101001010110000001010001111000110010010101001010110110100101012222112221122111111211222121212111221111211122122111122222122121222111221111111111111111111111", "positions_angstrom": [[0.72, 7.097, 12.208], [8.895, 5.275, 10.028], [5.356, 9.817, 10.312], [1.648, 9.165, 5.747], [3.771, 7.743, 5.369], [7.476, 1.032, 6.01], [4.111, 3.168, 12.67], [8.667, 5.42, 8.423], [4.148, 6.837, 16.288], [5.01, 3.757, 13.856], [4.909, 2.398, 11.492], [5.131, 8.196, 6.156], [1.36, 0.059, 12.85], [7.151, 5.95, 8.303], [3.136, 3.356, 7.312], [7.321, 5.854, 12.366], [9.757, 3.975, 6.401], [1.373, 5.923, 11.356], [4.71, 3.02, 7.284], [3.06, 2.087, 13.256], [1.934, 4.218, 9.547], [0.182, 9.459, 6.363], [2.316, 7.725, 6.065], [6.136, 0.165, 8.032], [9.752, 8.157, 6.026], [8.655, 4.036, 7.589], [6.038, 0.501, 6.473], [2.798, 10.166, 10.65], [9.465, 2.635, 5.596], [1.795, 4.396, 11.156], [4.958, 1.707, 6.346], [1.26, 6.576, 5.646], [10.224, 6.617, 6.211], [4.039, 9.103, 10.821], [0.737, 3.308, 11.755], [5.884, 2.701, 10.247], [10.368, 5.235, 16.203], [5.891, 5.716, 7.314], [1.317, 1.88, 8.614], [0.708, 3.971, 7.118], [6.657, 10.448, 9.553], [7.916, 4.808, 11.26], [0.189, 0.71, 8.773], [9.818, 6.382, 7.782], [6.11, 10.133, 14.689], [0.458, 9.828, 7.939], [9.933, 0.17, 5.647], [6.919, 1.454, 10.21], [9.016, 1.282, 6.364], [8.698, 3.729, 12.159], [6.062, 6.858, 6.14], [0.184, 0.296, 10.393], [9.345, 1.273, 7.984], [4.539, 5.926, 8.206], [3.678, 7.732, 10.026], [2.402, 7.455, 7.676], [9.527, 1.407, 12.792], [9.585, 5.311, 5.473], [9.98, 2.977, 12.752], [3.212, 4.283, 11.911], [4.741, 8.423, 7.727], [4.15, 8.682, 12.389], [1.345, 10.005, 11.308], [5.104, 2.772, 8.829], [2.328, 0.869, 13.948], [5.697, 9.625, 5.65], [1.774, 3.389, 8.183], [0.943, 8.465, 11.37], [5.662, 4.224, 6.715], [6.656, 4.086, 10.532], [3.788, 7.325, 8.482], [8.002, 9.706, 9.909], [4.267, 4.613, 23.191], [7.767, 9.865, 23.209], [6.016, 1.948, 22.094], [7.767, 0.833, 21.817], [6.506, 7.152, 14.315], [3.106, 5.036, 19.742], [6.018, 8.571, 23.578], [4.268, 3.36, 21.606], [7.77, 8.614, 21.624], [2.554, 9.934, 19.385], [0.812, 7.56, 17.902], [6.014, 5.76, 23.624], [6.013, 0.514, 23.63], [3.133, 0.957, 17.014], [2.462, 3.676, 15.58], [4.621, 10.464, 16.118], [4.254, 8.519, 19.444], [8.47, 5.321, 17.021], [4.536, 8.274, 15.645], [4.267, 0.832, 21.809], [0.528, 7.281, 15.591], [0.578, 3.221, 19.335], [4.266, 9.867, 23.206], [0.766, 0.834, 21.81], [0.766, 4.614, 23.196], [7.7, 3.148, 19.4], [4.269, 8.612, 21.623], [2.231, 6.155, 18.288], [7.765, 4.612, 23.195], [7.737, 1.616, 18.055], [2.516, 0.517, 23.627], [8.811, 1.049, 15.751], [7.955, 7.085, 17.756], [2.369, 2.199, 19.923], [2.518, 7.202, 22.103], [9.513, 3.321, 23.57], [9.654, 7.379, 20.048], [1.144, 1.338, 14.964], [3.716, 1.167, 18.795], [0.772, 8.798, 19.491], [9.52, 8.573, 23.58], [8.054, 8.219, 19.333], [6.9, 8.764, 12.485], [2.438, 7.464, 19.957], [7.767, 6.088, 21.811], [9.516, 1.951, 22.098], [6.084, 7.838, 19.936], [9.518, 7.204, 22.104], [2.518, 5.761, 23.624], [4.962, 5.529, 15.897], [0.219, 9.212, 15.665], [9.499, 2.099, 19.98], [9.496, 9.67, 18.87], [2.518, 3.321, 23.562], [0.762, 3.36, 21.612], [9.518, 0.516, 23.631], [2.517, 1.95, 22.093], [7.766, 3.361, 21.609], [1.419, 4.388, 17.937], [9.516, 5.761, 23.624], [0.768, 6.085, 21.81], [6.217, 4.799, 19.823], [0.767, 8.611, 21.622], [10.01, 0.134, 14.47], [0.767, 9.868, 23.205], [6.017, 7.203, 22.103], [6.015, 3.319, 23.563], [7.339, 2.413, 16.23], [9.061, 7.084, 14.922], [4.256, 3.152, 18.062], [4.268, 6.086, 21.806], [2.517, 8.573, 23.576], [7.738, 4.237, 15.345], [9.198, 9.283, 13.172], [6.31, 5.165, 14.235], [5.734, 2.146, 19.964], [4.961, 9.998, 18.24], [2.514, 6.548, 16.211], [4.624, 3.97, 19.708], [0.781, 3.429, 15.981], [3.389, 10.349, 14.558], [5.525, 8.684, 13.734], [9.445, 0.773, 17.744], [9.627, 6.804, 12.17], [4.13, 7.087, 17.96], [0.291, 2.218, 17.51], [1.21, 7.178, 13.741], [4.38, 3.58, 15.946], [8.764, 10.452, 11.514], [9.298, 4.401, 18.771], [5.491, 1.835, 15.997], [7.084, 3.945, 17.621], [10.371, 3.452, 14.263], [8.266, 7.511, 13.267]]}, "structure_after_r2SCAN": {"cell_angstrom": [10.5, 10.5, 29.0], "elements": "Si O O O O O Si Si Si O O Si O O O O Si O Si O O Si Si O O O Si O O Si O O Si Si O Si O Si O O Si Si Si O O O O O Si O O O O O O O O O Si O O O Si O Si O Si O O O Si O Hf Hf Hf O O O O O O O O O O O O Hf Hf Hf O O Hf Hf Hf O Hf Hf O Hf Hf O O O O O Hf O O O Hf Hf O Hf O O O Hf O Hf O O O O O O O O Hf O O O O O O Hf Hf Hf O Hf O O O O O O Mg O O O Nb Nb O Nb Mg O O O O Mg Mg O O O O Nb", "tags": "1110001011101001010110000001010001111000110010010101001010110110100101012222112221122111111211222121212111221111211122122111122222122121222111221111111111111111111111", "positions_angstrom": [[0.55, 7.165, 12.122], [8.866, 5.288, 10.024], [5.23, 9.894, 10.28], [1.648, 9.165, 5.747], [3.771, 7.743, 5.369], [7.476, 1.032, 6.01], [3.986, 3.222, 12.587], [8.667, 5.42, 8.423], [3.928, 6.99, 16.168], [4.856, 3.85, 13.77], [4.846, 2.431, 11.471], [5.131, 8.196, 6.156], [1.226, 0.11, 12.781], [7.151, 5.95, 8.303], [3.136, 3.356, 7.312], [7.131, 6.008, 12.217], [9.757, 3.975, 6.401], [1.228, 5.977, 11.313], [4.71, 3.02, 7.284], [2.92, 2.149, 13.154], [1.88, 4.276, 9.504], [0.182, 9.459, 6.363], [2.316, 7.725, 6.065], [6.136, 0.165, 8.032], [9.752, 8.157, 6.026], [8.655, 4.036, 7.589], [6.038, 0.501, 6.473], [2.668, 10.193, 10.554], [9.465, 2.635, 5.596], [1.68, 4.466, 11.096], [4.958, 1.707, 6.346], [1.26, 6.576, 5.646], [10.224, 6.617, 6.211], [3.923, 9.154, 10.772], [0.597, 3.389, 11.661], [5.859, 2.704, 10.247], [10.136, 5.394, 16.037], [5.891, 5.716, 7.314], [1.317, 1.88, 8.614], [0.708, 3.971, 7.118], [6.586, 10.433, 9.556], [7.806, 4.909, 11.209], [0.189, 0.71, 8.773], [9.818, 6.382, 7.782], [5.966, 10.288, 14.645], [0.458, 9.828, 7.939], [9.933, 0.17, 5.647], [6.886, 1.436, 10.253], [9.016, 1.282, 6.364], [8.543, 3.876, 12.186], [6.062, 6.858, 6.14], [0.081, 0.349, 10.376], [9.345, 1.273, 7.984], [4.539, 5.926, 8.206], [3.646, 7.742, 10.019], [2.402, 7.455, 7.676], [9.401, 1.53, 12.677], [9.585, 5.311, 5.473], [9.845, 3.095, 12.664], [3.104, 4.34, 11.828], [4.741, 8.423, 7.727], [3.97, 8.79, 12.351], [1.236, 10.035, 11.255], [5.104, 2.772, 8.829], [2.164, 0.956, 13.863], [5.697, 9.625, 5.65], [1.774, 3.389, 8.183], [0.815, 8.509, 11.272], [5.662, 4.224, 6.715], [6.594, 4.11, 10.49], [3.788, 7.325, 8.482], [7.908, 9.659, 9.914], [3.948, 4.824, 22.994], [7.448, 10.077, 23.012], [5.698, 2.16, 21.897], [7.448, 1.045, 21.62], [6.321, 7.291, 14.202], [2.757, 5.208, 19.609], [5.7, 8.782, 23.381], [3.949, 3.571, 21.409], [7.452, 8.826, 21.427], [2.245, 10.118, 19.177], [0.521, 7.698, 17.725], [5.696, 5.972, 23.427], [5.695, 0.726, 23.433], [2.929, 1.152, 16.846], [2.264, 3.858, 15.41], [4.448, 10.637, 16.022], [3.959, 8.692, 19.27], [8.224, 5.519, 16.79], [4.373, 8.426, 15.576], [3.948, 1.044, 21.612], [0.296, 7.427, 15.463], [0.276, 3.414, 19.155], [3.948, 10.078, 23.009], [0.448, 1.045, 21.613], [0.448, 4.826, 22.999], [7.401, 3.366, 19.174], [3.951, 8.824, 21.426], [1.948, 6.325, 18.119], [7.447, 4.824, 22.998], [7.456, 1.823, 17.858], [2.198, 0.728, 23.43], [8.601, 1.224, 15.586], [7.681, 7.268, 17.569], [2.069, 2.388, 19.739], [2.2, 7.414, 21.906], [9.195, 3.532, 23.372], [9.339, 7.583, 19.854], [0.977, 1.456, 14.857], [3.432, 1.351, 18.643], [0.467, 8.976, 19.286], [9.201, 8.785, 23.383], [7.748, 8.414, 19.122], [6.705, 8.926, 12.415], [2.129, 7.655, 19.769], [7.449, 6.3, 21.614], [9.198, 2.163, 21.901], [5.781, 8.021, 19.757], [9.2, 7.415, 21.907], [2.2, 5.973, 23.427], [4.744, 5.7, 15.742], [0.014, 9.358, 15.556], [9.186, 2.312, 19.797], [9.206, 9.851, 18.665], [2.2, 3.533, 23.365], [0.444, 3.572, 21.415], [9.199, 0.728, 23.434], [2.198, 2.161, 21.896], [7.448, 3.572, 21.412], [1.156, 4.548, 17.752], [9.198, 5.973, 23.427], [0.45, 6.297, 21.613], [5.906, 5.0, 19.621], [0.449, 8.823, 21.425], [9.828, 0.27, 14.36], [0.448, 10.079, 23.008], [5.699, 7.415, 21.906], [5.697, 3.53, 23.366], [7.118, 2.597, 16.008], [8.825, 7.243, 14.818], [3.952, 3.368, 17.872], [3.95, 6.297, 21.608], [2.198, 8.785, 23.379], [7.533, 4.408, 15.127], [9.031, 9.414, 13.059], [6.098, 5.319, 14.053], [5.408, 2.35, 19.762], [4.706, 10.186, 18.122], [2.294, 6.721, 16.069], [4.308, 4.179, 19.512], [0.606, 3.58, 15.864], [3.231, 10.44, 14.473], [5.347, 8.848, 13.681], [9.157, 0.967, 17.573], [9.455, 6.906, 12.097], [3.878, 7.213, 17.84], [0.06, 2.359, 17.381], [1.035, 7.285, 13.648], [4.174, 3.755, 15.796], [8.633, 10.614, 11.418], [9.015, 4.598, 18.563], [5.271, 2.013, 15.856], [6.819, 4.148, 17.389], [10.211, 3.578, 14.167], [8.068, 7.655, 13.137]]}, "run_times": ["melt and quench of 2 cells with the learned potential PET-MAD, 64 runs (166 atoms): 3,460 to 5,289 s each on 4 vCPUs (AMD EPYC).", "r²SCAN relaxation, 128 runs (166 atoms): 103 to 1,461 s each on 16 vCPUs (AMD EPYC, Intel Xeon).", "HSE06 single point, 4 runs (166 atoms): 423 to 511 s each on 16 vCPUs (AMD EPYC)."]}